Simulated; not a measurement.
{"formula": "Pd6Zn2P", "space_group": "P-62m", "property": "orbital make-up of the electronic states", "method": {"name": "r²SCAN, with Löwdin's projections of the states", "program": "our DFT code", "known_error": "In our tests on 61 crystals, our DFT code and VASP agreed within 0.05 eV on a centre and 1 point on a share nine times in ten, but another choice of orbitals often changes a share by 10 to 60% of itself, and typically moves a centre by 0.1 eV, or by 0.3 for an early metal's d and 0.7 for a metal's p."}, "notes": ["Our DFT code projects the states on free atoms' orbitals, made orthogonal by Löwdin's method, and our own script averages over energy, so counts and shares are approximate.", "A shell's centre is the mean energy of the middle 80% of its filled states, over all its element's atoms, and its marks are the means around their 10% and 90% points. Its count includes its share of the bonds, so a formally empty shell has one too.", "In our tests against measurement (in arXiv:1505.05245 and arXiv:2007.11150), r²SCAN put the d states of Zn and Cd 1.6 to 3.2 eV too high.", "Energies are from the Fermi level, and states are counted down to −12 eV, or −17 for Zn 3d and P 3p. A shell may have gaps between its marks, so its centre is a mean and needn't be a level. Weight in a distant band can pull a mark far out, and the centre too.", "Densities of states are of both spins, and are converged to about 5%, except beside narrow peaks and in dips. Those at the Fermi level are averaged over about 0.1 eV, so beside a steep edge they take in its tail."], "caution": "Some of these results are doubtful; see the notes after them.", "values": {"filled_shells": {"Pd 4d": {"electrons_per_atom": 9.4, "centre_eV": -2.88, "lower_mark_eV": -5.3, "upper_mark_eV": -1.2}, "Zn 3d": {"electrons_per_atom": 10.0, "centre_eV": -7.0, "lower_mark_eV": -7.2, "upper_mark_eV": -6.2}, "P 3p": {"electrons_per_atom": 3.4, "centre_eV": -5.52, "lower_mark_eV": -7.4, "upper_mark_eV": -0.9}}, "states_at_the_fermi_level_per_eV_per_atom": 0.41, "mean_states_per_eV_per_atom_in_ranges_from_the_fermi_level": {"−1.5 to 0 eV": 0.8, "−0.3 to 0 eV": 0.4, "0 to 0.3 eV": 0.41, "0 to 1.5 eV": 0.25}, "shares_at_the_fermi_level_percent": {"Pd 4d": 45, "P 3p": 13, "Zn 3d": 1, "the rest": 41}, "states_at_the_fermi_level_per_eV_per_atom_of_its_element": {"Pd 4d": 0.28, "Zn 3d": 0.01, "P 3p": 0.5}}, "structure": {"cell": {"a": 6.746, "c": 3.304}, "sites": [["Pd", "3f", 0.2488, 0, 0], ["Pd", "3g", 0.5973, 0, 0.5], ["Zn", "2c", "1/3", "2/3", 0], ["P", "1b", 0, 0, 0.5]], "relaxed_in": "r²SCAN", "starting_structure": "a calculated one from the Alexandria database"}, "ground_state": {"method": "r²SCAN", "program": "our DFT code", "energy_above_hull_meV_per_atom": 56, "magnetic_order": "none"}, "notes_on_the_results": {"notes": ["Within 1.5 eV of the Fermi level the density of states, per eV and atom and averaged over about 0.1 eV, is highest (1.74) at the lower end of that range. Within 1.5 eV of the Fermi level it is lowest (0.12) at the upper end of that range.", "The rest of the states lies in shells that aren't named, such as most elements' outer s, or in no orbital, as between the atoms. At the Fermi level it is so large that the named shells are a poor description. Most metals' empty p shells aren't projected on, so their neighbours' counts and shares take in part of that weight."]}, "run_times": {"this_property": ["Our DFT code, r²SCAN single point with density of states (9 atoms, 396 k-points, 2,420-point k-mesh for the density of states): 2.0 min on 4 vCPUs (Intel Xeon)."]}}